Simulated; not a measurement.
{"formula": "CaSc2O4", "space_group": "Pnma", "property": "lattice thermal conductivity", "of": {"temperature_K": 600}, "method": {"name": "the phonons' Boltzmann equation with three-phonon, four-phonon and isotope scattering, and wave-like tunnelling between branches, on forces from r²SCAN", "program": "The DFT code, phono3py 4.13 and FourPhonon 1.3, with our own scripts for the force constants", "known_error": "In our test of r²SCAN near 300 K on 7 crystals with such strongly damped phonons, it was typically a factor of 1.4 from the measured value, and mostly too low."}, "notes": ["The conductivity is a mean over directions, for the perfect lattice as it is at 0 K, whether or not that survives to this temperature.", "The force constants were fitted to the forces in 50 randomly displaced supercells, with Born charges found by perturbation theory with r²SCAN.", "The strongest bonds set the cubic forces' share, which says little of a loosely held atom.", "The carriers' medians are weighted by the heat that each mode carries, and that of the free path needn't be the product of the other two. These medians follow whichever modes still carry the heat, so more scattering can raise them.", "The carriers' speed along a direction is only its part that way, and the figures that name no direction are of the mean.", "Branches are counted from the lowest at each wavevector.", "The phonons' mesh has 195 wavevectors, and a listed mode's share of the heat is that of all its equivalent wavevectors together. The modes nearest Γ also stand for the longer waves that the mesh misses, so their shares, and those of the lowest frequencies, depend on the mesh.", "Tunnelling between branches is in the conductivity, and is left out of the shares of the heat and of the medians.", "The grains' walls are taken to scatter every phonon. The values by axis within one grain have the bulk crystal's tunnelling.", "An element's sites are numbered in the order in which the structure lists them.", "Wavevectors q are in the reciprocal axes of the conventional cell.", "The remaining notes are on the crystal's structure and ground state.", "The gap in r²SCAN is typically 20 to 30% too narrow, by our tests."], "caution": "Some of these results are doubtful; see the notes after them.", "structure": {"cell": {"a": 9.44, "b": 3.138, "c": 11.095}, "sites": [["Ca", "4c", 0.2443, 0.25, 0.1527], ["Sc", "4c", 0.0701, 0.25, 0.3876], ["Sc", "4c", 0.0802, 0.25, 0.893], ["O", "4c", 0.08, 0.25, 0.5756], ["O", "4c", 0.2923, 0.25, 0.8281], ["O", "4c", 0.3765, 0.25, 0.524], ["O", "4c", 0.4781, 0.25, 0.284]], "relaxed_in": "r²SCAN", "starting_structure": "a measured one from the Crystallography Open Database"}, "values": {"conductivity_W_per_m_K": 3.7, "conductivity_by_axis_W_per_m_K": {"a": 2.7, "b": 5.6, "c": 2.8}, "isotopically_pure_conductivity_W_per_m_K": 3.7, "conductivity_in_100_nm_grains_W_per_m_K": 3.3, "conductivity_by_axis_within_one_100_nm_grain_W_per_m_K": {"a": 2.4, "b": 5.0, "c": 2.5}, "frequency_below_which_heat_is_carried_in_100_nm_grains_cm-1": {"50%": 119, "90%": 320}, "percent_of_heat_by_the_lowest_three_branches_in_100_nm_grains": 44, "lattice_thermal_diffusivity_mm2_per_s": 1.1, "isochoric_heat_capacity_MJ_per_m3_K": 3.3, "heat_carriers": {"median_free_path_nm": 8.5, "median_speed_km_per_s": 4.2, "median_lifetime_ps": 1.8, "percent_of_heat_capacity_that_carries_half_the_heat": 0.85}, "heat_carriers_along_the_best_direction": {"median_speed_km_per_s": 3.2, "median_lifetime_ps": 1.0, "percent_of_heat_capacity_that_carries_half_the_heat": 1.7}, "heat_carriers_along_the_worst_direction": {"median_speed_km_per_s": 3.2, "median_lifetime_ps": 2.9, "percent_of_heat_capacity_that_carries_half_the_heat": 0.29}, "frequency_below_which_heat_is_carried_cm-1": {"50%": 106, "90%": 299}, "percent_of_heat_by_frequency_cm-1": {"0 to 50": 10, "50 to 100": 37, "100 to 150": 17, "150 to 200": 11, "200 to 250": 9, "250 to 300": 5, "300 to 350": 3, "350 to 400": 2, "over 400": 5}, "percent_of_heat_by_branch": {"1": 17, "2": 21, "3": 13, "4": 2, "5": 7, "6": 2, "7 to 84": 38}, "modes_that_carry_the_most_heat": [{"branch": 3, "at": "q = (0, 1/13, 0)", "equivalent_wavevectors": 2, "frequency_cm-1": 78, "speed_km_per_s": 9.2, "lifetime_ps": 7.2, "percent_of_heat": 5.0}, {"branch": 2, "at": "q = (1/5, 1/13, 1/3)", "equivalent_wavevectors": 8, "frequency_cm-1": 76, "speed_km_per_s": 5.0, "lifetime_ps": 5.2, "percent_of_heat": 3.5}, {"branch": 3, "at": "q = (1/5, 1/13, 0)", "equivalent_wavevectors": 4, "frequency_cm-1": 90, "speed_km_per_s": 8.3, "lifetime_ps": 3.2, "percent_of_heat": 3.1}, {"branch": 2, "at": "q = (0, 1/13, 1/3)", "equivalent_wavevectors": 4, "frequency_cm-1": 68, "speed_km_per_s": 4.9, "lifetime_ps": 7.3, "percent_of_heat": 2.9}, {"branch": 3, "at": "q = (1/5, 0, 0)", "equivalent_wavevectors": 2, "frequency_cm-1": 55, "speed_km_per_s": 7.7, "lifetime_ps": 5.6, "percent_of_heat": 2.2}, {"branch": 2, "at": "q = (1/5, 1/13, 0)", "equivalent_wavevectors": 4, "frequency_cm-1": 55, "speed_km_per_s": 5.1, "lifetime_ps": 5.7, "percent_of_heat": 2.0}, {"branch": 1, "at": "q = (0, 0, 1/3)", "equivalent_wavevectors": 2, "frequency_cm-1": 46, "speed_km_per_s": 4.4, "lifetime_ps": 8.5, "percent_of_heat": 1.9}, {"branch": 5, "at": "q = (1/5, 1/13, 1/3)", "equivalent_wavevectors": 8, "frequency_cm-1": 120, "speed_km_per_s": 6.7, "lifetime_ps": 1.5, "percent_of_heat": 1.9}], "heat_capacity_weighted_anharmonic_linewidth_percent_of_frequency": 4.4, "cubic_forces_at_classical_thermal_displacements_percent_of_harmonic": 19, "four_phonon_percent_of_heat_carrying_phonons_scattering": 15, "tunnelling_percent_of_conductivity": 26}, "ground_state": {"method": "r²SCAN", "program": "dft", "energy_above_hull_meV_per_atom": 0, "magnetic_order": "none"}, "notes_on_the_results": {"notes": ["The conductivity would be 16% higher without four-phonon scattering, and 1% lower in the relaxation-time approximation.", "Our own correction for the longest sound waves, which phono3py's mesh samples poorly, gives 11% of the conductivity.", "Tunnelling isn't calculated again for the mean values without four-phonon scattering, with one isotope of each element and in grains, but is held at 0.95 W/(m K).", "By the fitted force constants, the lowest optical mode at Γ is 108 cm⁻¹, moving the atoms mostly along b, with 68% of its kinetic energy on Sc (68% on Sc1), 19% on O (12% on O1) and 13% on Ca; and the lowest mode of the waves that double the cell, at q = (0, 0, 1/2), is 67 cm⁻¹, moving the atoms mostly along a, with 47% of its kinetic energy on Sc (24% on Sc1 and 23% on Sc2), 32% on O and 21% on Ca.", "At 600 K its phonons are strongly damped. Heat then also shifts their frequencies, which is left out, and can change the value by a third or more.", "A separate calculation of its harmonic spectrum, by frozen waves, found no imaginary mode at its own wavevectors."]}, "run_times": {"this_property": ["Drawing of randomly displaced supercells: 2 s on 4 vCPUs (AMD EPYC).", "r²SCAN single point, 54 runs: from 13 s (140 atoms, 2 k-points) to 72 s (140 atoms, 2×2×2 k-mesh) on 16 vCPUs (AMD EPYC), summing to 20 min.", "r²SCAN DFPT permittivity and Born charges with their ground state (28 atoms, 32 k-points, further k-points of its own for the field's response): 22 s on 16 vCPUs (AMD EPYC).", "phono3py and FourPhonon, phonon Boltzmann transport with three-phonon scattering and randomly sampled four-phonon processes, after a fit of force constants to given forces (28 atoms, 195 three-phonon q-points): 5.7 min on 16 vCPUs (AMD EPYC).", "Together these used 6.9 vCPU-hours."]}}